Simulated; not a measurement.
{"reaction": "AlH2(iPr) → AlH + C3H8", "what": "Reductive elimination of H–iPr from dihydrido(isopropyl)aluminium, in the gas", "ligands": {"iPr": "isopropyl"}, "about": "Each species is calculated as one uncharged molecule in vacuum, in its lowest form found, whatever its form in a real solid, liquid or vapour. Molecules are chosen to fill series, and some have never been made.", "series": ["Reductive elimination of H–iPr from MH2(iPr), in the gas", "Reductive elimination of H–X from AlH2X, in the gas"], "method": {"program": "The DFT code, in Gaussian basis sets, with all electrons and scalar relativity (X2C).", "structures": "Shapes, conformers and spins were searched with the learned potential OrbMol-v2. The lowest few of each spin were then relaxed in PBE0-D3(BJ), which also gave the harmonic vibrations. That used x2c-TZVPPall on C and H, and the energies' basis on other atoms.", "energies": "Single points on those structures, each with a search for lower electronic states, in x2c-TZVPPall (quadruple zeta from K on) with added diffuse functions, and with no counterpoise correction. Open shells are unrestricted, and so is a singlet where that lowers it. Each species has the spin that is lowest in ωB97M-V, which is the main method. ωB97M(2) is a double hybrid.", "CCSD(T)": "On restricted Hartree–Fock orbitals, in x2c-TZVPPall, plus MP2's change on going to x2c-QZVPPall with added diffuse functions. Hf to Hg instead have cc-pwCVTZ-PP and cc-pwCVQZ-PP, with core potentials. The valence is correlated, with any shells just under it, and the rest is frozen. It isn't extrapolated to a complete basis.", "thermal_terms": "An ideal gas at 1 bar, of rigid rotors with PBE0-D3(BJ)'s unscaled harmonic vibrations. The entropy of modes under about 100 cm⁻¹ is damped by Grimme's formula. Only one conformer counts, so entropies and free energies of floppy molecules are rough. All the methods share these terms, and the spin–orbit shift.", "charges_and_bond_orders": "Intrinsic charges and spin populations come from the DFT code's own form of intrinsic atomic orbitals, and bond orders are Wiberg–Mayer indices in similar orbitals.", "spin_orbit_coupling": "Only degenerate radicals' first-order lowering is counted, from their PBE0 orbitals, or for a free atom from the DFT code's built-in PBE atom."}, "check_against_measurements": "This reaction counts as unchecked, as the check had too few cases like it. On 16 measured enthalpies of reductive elimination (of H2, CH4, SiH4 or a halogen, mostly from groups 13 and 14), ωB97M-V is off by a mean of 11 kJ/mol (3.7%), and passes the marks that were set beforehand.", "check_of_the_search": "Of 139 random reactions that were searched again, with 2.5 times the effort and other random starts, 0 of 263 species and 2 of 32 saddles came out over 4 kJ/mol lower. The largest fall in a barrier was 41 kJ/mol (13%). The reaction enthalpies moved by a mean of 0.1 kJ/mol (0.04%). That leaves out 1 whose repeat hadn't ended.", "products_less_reactants": {"enthalpy_at_298_K_kJ_per_mol": {"ωB97M-V": 89.5, "PBE0-D3(BJ)": 97.7, "r²SCAN-D4": 111.3, "ωB97M(2)": 89.6, "CCSD(T)": 88.0}, "agreement": "The 5 values agree on its sign. They span 23 kJ/mol, or 26% of ωB97M-V's.", "its_parts_kJ_per_mol": {"ωB97M-V electronic energy": 82.7, "spin–orbit shift": 0.0, "PBE0-D3(BJ) zero-point energy": 5.1, "heating to 298 K": 1.7}, "PBE0-D3(BJ)_entropy_at_298_K_J_per_mol_K": 120, "ωB97M-V_Gibbs_energy_at_1_bar_kJ_per_mol": {"298 K": 54, "500 K": 29, "700 K": 5}, "D3(BJ)_dispersion's_part_of_PBE0's_value_kJ_per_mol": 6.7}, "barrier": {"path": "One step, in the reactant's spin, in which a hydrogen moves from the centre to the ligand, which leaves. No other mechanism was searched, and one may be faster.", "search": "It's the lowest found in 48 tries with the learned potential OrbMol-v2, refined in PBE0-D3(BJ). Only the potential's own saddle, which lies close by, was followed downhill to both sides.", "check_against_measurements": "This reaction counts as unchecked, as the check had too few cases like it. A check on 9 measured activation energies (of β-hydride elimination from alkyls of B, Al and Ga, and of the decay of SiH4, Si2H6 and GeH4) missed its marks, as only 5 gave a saddle in PBE0. With ωB97M-V added for such saddles, 9 of the same cases give one, and ωB97M-V is off by a mean of 10 kJ/mol (6.3%), and most on Si2H6, whose saddle lies under its products. Its changes between like molecules are 83% off, and too few are clear for a verdict.", "from_the_separate_reactants_to_the_saddle_without_tunnelling": {"enthalpy_at_298_K_kJ_per_mol": {"ωB97M-V": 240.3, "PBE0-D3(BJ)": 214.1, "r²SCAN-D4": 200.9, "ωB97M(2)": 242.0, "CCSD(T)": 231.6}, "agreement": "The 5 values agree on its sign. They span 41 kJ/mol, or 17% of ωB97M-V's.", "its_parts_kJ_per_mol": {"ωB97M-V electronic energy": 249.6, "spin–orbit shift": 0.0, "PBE0-D3(BJ) zero-point energy": -6.5, "heating to 298 K": -2.8}, "PBE0-D3(BJ)_entropy_at_298_K_J_per_mol_K": -16, "ωB97M-V_Gibbs_energy_at_1_bar_kJ_per_mol": {"298 K": 245, "500 K": 248, "700 K": 250}, "D3(BJ)_dispersion's_part_of_PBE0's_value_kJ_per_mol": -1.0}, "saddle_in_PBE0-D3(BJ)": {"imaginary_wavenumber_cm⁻¹": 888, "breaking": [{"bond": "Al–H", "length_Å": 1.589, "order": 0.75}, {"bond": "Al–C", "length_Å": 2.359, "order": 0.57}], "forming": [{"bond": "C–H", "length_Å": 1.831, "order": 0.18}], "moving_hydrogen's_intrinsic_charge_e": -0.1, "centre's_intrinsic_charge_e": 0.37, "atoms_Å": "Al 0.000 0.000 0.000; H 1.047 -0.367 -1.143; H -1.568 -0.054 -0.249; C -0.414 -2.246 0.499; C -1.364 -1.853 -0.517; C -2.830 -1.993 -0.230; H 0.036 -1.288 1.189; H -0.840 -2.756 1.363; H 0.491 -2.730 0.142; H -1.054 -2.008 -1.543; H -3.132 -3.047 -0.229; H -3.085 -1.578 0.748; H -3.438 -1.477 -0.975"}}, "rates": {"method": "Transition-state theory for this one path, with no tunnelling or recrossing. It's capped where the step or its reverse would outrun the collisions of hard spheres 5 Å across. It's the forward rate alone, in the high-pressure limit, so a small molecule at a reactor's pressure can be far slower, and a surface far faster. The rates aren't checked against measurements, and an error of 10 kJ/mol changes one 8-fold at 300 °C. The methods share their entropies, whose error can be tenfold too, and isn't in the spread.", "200 °C": {"log10_of_the_rate_per_s": {"ωB97M-V": -14.3, "PBE0-D3(BJ)": -11.4, "r²SCAN-D4": -9.9, "ωB97M(2)": -14.5, "CCSD(T)": -13.3}, "spread_across_methods_in_powers_of_ten": 4.5, "in_ωB97M-V": {"set_by": "the saddle", "ΔH_kJ_per_mol": 239, "log10_of_the_prefactor_of_exp(−ΔH/RT)_per_s": 12.1}}, "300 °C": {"log10_of_the_rate_per_s": {"ωB97M-V": -9.6, "PBE0-D3(BJ)": -7.2, "r²SCAN-D4": -6.0, "ωB97M(2)": -9.7, "CCSD(T)": -8.8}, "spread_across_methods_in_powers_of_ten": 3.7, "in_ωB97M-V": {"set_by": "the saddle", "ΔH_kJ_per_mol": 239, "log10_of_the_prefactor_of_exp(−ΔH/RT)_per_s": 12.2}}, "400 °C": {"log10_of_the_rate_per_s": {"ωB97M-V": -6.2, "PBE0-D3(BJ)": -4.2, "r²SCAN-D4": -3.2, "ωB97M(2)": -6.4, "CCSD(T)": -5.6}, "spread_across_methods_in_powers_of_ten": 3.2, "in_ωB97M-V": {"set_by": "the saddle", "ΔH_kJ_per_mol": 238, "log10_of_the_prefactor_of_exp(−ΔH/RT)_per_s": 12.2}}}, "species": [{"species": "AlH2(iPr)", "name": "dihydrido(isopropyl)aluminium", "formula": "C3H9Al", "spin": "singlet", "starts_relaxed": {"by the learned potential": 24, "by DFT, until clearly higher": 2}, "in_PBE0-D3(BJ)": {"bonds_to_the_centre": [{"ligand": "H", "count": 2, "distances_Å": {"Al–H": 1.591}, "bond_order": 0.92, "relaxed_force_constant_N_per_m": 205, "ligand's_intrinsic_charge_e": -0.23}, {"ligand": "iPr", "count": 1, "distances_Å": {"Al–C": 1.967}, "bond_order": 0.82, "relaxed_force_constant_N_per_m": 213, "ligand's_intrinsic_charge_e": -0.36}], "angles_degrees": {"C–Al–H": [120], "H–Al–H": [119]}, "centre's_charge_e": {"intrinsic": 0.82, "Bader": 2.23}, "dipole_moment_D": 0.72, "highest_filled_level_eV": -7.17, "orbital_gap_eV": 5.76, "zero_point_energy_kJ_per_mol": 276.3, "entropy_at_298_K_J_per_mol_K": 336, "strongest_harmonic_infrared_bands_[cm⁻¹,km/mol]": [[512, 74], [615, 160], [784, 302], [1895, 441], [3017, 94]], "atoms_Å": "Al 0.000 0.000 0.000; H -0.735 -1.029 -0.966; H 1.218 0.859 -0.556; C -0.223 1.527 2.490; C -0.562 0.169 1.878; C -2.028 -0.197 2.104; H -0.806 2.330 2.029; H -0.449 1.549 3.562; H 0.831 1.786 2.370; H 0.050 -0.588 2.397; H -2.698 0.522 1.624; H -2.279 -0.199 3.171; H -2.276 -1.183 1.705"}}, {"species": "AlH", "name": "aluminium monohydride", "formula": "HAl", "spin": "singlet", "spins_tried": ["singlet", "triplet"], "starts_relaxed": {"by the learned potential": 14, "by DFT, until clearly higher": 2}, "in_PBE0-D3(BJ)": {"bonds_to_the_centre": [{"ligand": "H", "count": 1, "distances_Å": {"Al–H": 1.665}, "bond_order": 0.94, "relaxed_force_constant_N_per_m": 153, "ligand's_intrinsic_charge_e": -0.26}], "centre's_charge_e": {"intrinsic": 0.26, "Bader": 0.78}, "dipole_moment_D": 0.12, "highest_filled_level_eV": -5.83, "orbital_gap_eV": 4.01, "zero_point_energy_kJ_per_mol": 9.8, "entropy_at_298_K_J_per_mol_K": 188, "strongest_harmonic_infrared_bands_[cm⁻¹,km/mol]": [[1635, 704]], "atoms_Å": "Al 0.000 0.000 0.000; H -1.273 0.524 0.938"}}, {"species": "C3H8", "name": "propane", "formula": "C3H8", "smiles": "CCC", "spin": "singlet"}], "run_times": ["search over shapes, conformers and spins, with the learned potential OrbMol-v2, 3 runs (2 to 13 atoms): 13 to 43 s each on 4 vCPUs (AMD EPYC, Intel Xeon).", "PBE0-D3(BJ) relaxations and vibrations, in the DFT code, 3 runs (2 to 13 atoms): 12 to 109 s each on 4 vCPUs (AMD EPYC).", "single points in four functionals, with PBE0's charges and bond orders, in the DFT code, 4 runs (2 to 13 atoms): 17 to 101 s each on 4 vCPUs (AMD EPYC).", "CCSD(T) in a triple-zeta basis, and MP2 in a quadruple-zeta one, in the DFT code, 2 runs (13 atoms): 26 to 47 s each on 16 vCPUs (AMD EPYC, Intel Xeon).", "CCSD(T) in a triple-zeta basis, and MP2 in a quadruple-zeta one, in the DFT code (2 atoms): 6 s on 4 vCPUs (AMD EPYC).", "CCSD(T) in a triple-zeta basis, and MP2 in a quadruple-zeta one, in the DFT code (11 atoms): 12 s on 8 vCPUs (AMD EPYC).", "search for the saddle point, with the learned potential OrbMol-v2 (13 atoms): 334 s on 4 vCPUs (AMD EPYC).", "PBE0-D3(BJ) saddle search and vibrations, in the DFT code (13 atoms): 95 s on 4 vCPUs (AMD EPYC)."]}